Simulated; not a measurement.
{"formula": "C12H16Cd5Cl2N28O2", "space_group": "P-1", "property": "spin–orbit splittings at the band edges", "method": {"name": "r²SCAN with spin–orbit coupling", "program": "dft", "known_error": "In our tests on 11 semiconductors with no atom heavier than tellurium, r²SCAN's split-off energies were typically 5% under the measured ones (in Carrier and Wei, arXiv:cond-mat/0403409), while its gaps are usually too narrow, and its spin splittings have had only one test against measurement (Sakano et al., arXiv:1205.3005)."}, "notes": ["The bands, and so the gap, were made self-consistent with spin–orbit coupling, with no atom moved.", "The crystal has an inversion, which with time reversal keeps every level twofold, so no band's spins are split.", "Coordinates of k are in the reciprocal axes of the conventional cell.", "The remaining notes are on the crystal's structure and ground state.", "r²SCAN makes azides too stable beside N₂. So an azide can seem stable though the real one would release energy by giving off N₂.", "The gap in r²SCAN+rVV10 is typically 20 to 30% too narrow, by our tests."], "structure": {"cell": {"a": 7.902, "b": 8.332, "c": 13.236, "alpha": 93.73, "beta": 107.55, "gamma": 108.66}, "sites": [["Cd", "1a", 0, 0, 0], ["Cd", "2i", 0.0419, 0.4908, 0.6414], ["Cd", "2i", 0.5019, 0.3061, 0.1025], ["C", "2i", 0.0533, 0.1813, 0.7796], ["C", "2i", 0.1097, 0.9475, 0.3079], ["C", "2i", 0.275, 0.4693, 0.2423], ["C", "2i", 0.2895, 0.9046, 0.3347], ["C", "2i", 0.4238, 0.7013, 0.4092], ["C", "2i", 0.4441, 0.6181, 0.3099], ["O", "2i", 0.265, 0.7578, 0.3864], ["N", "2i", 0.01, 0.7132, 0.8315], ["N", "2i", 0.0975, 0.4264, 0.2442], ["N", "2i", 0.0982, 0.248, 0.122], ["N", "2i", 0.1182, 0.1633, 0.8822], ["N", "2i", 0.1583, 0.3344, 0.7669], ["N", "2i", 0.2663, 0.3072, 0.932], ["N", "2i", 0.2776, 0.3584, 0.1661], ["N", "2i", 0.2898, 0.4093, 0.8633], ["N", "2i", 0.2999, 0.9924, 0.7151], ["N", "2i", 0.3131, 0.005, 0.0751], ["N", "2i", 0.3106, 0.8596, 0.7233], ["N", "2i", 0.3225, 0.7196, 0.7308], ["N", "2i", 0.3475, 0.882, 0.0516], ["N", "2i", 0.3777, 0.7586, 0.0317], ["H", "2i", 0.0699, 0.9575, 0.3797], ["H", "2i", 0.1386, 0.0729, 0.2831], ["H", "2i", 0.3211, 0.8799, 0.2614], ["H", "2i", 0.4107, 1.0137, 0.3892], ["H", "2i", 0.4012, 0.6103, 0.4638], ["H", "2i", 0.4346, 0.424, 0.6624], ["H", "2i", 0.4829, 0.7133, 0.2599], ["H", "2i", 0.4448, 0.189, 0.549], ["Cl", "2i", 0.1018, 0.3329, 0.492]], "relaxed_in": "r²SCAN+rVV10", "starting_structure": "a measured one from the Crystallography Open Database"}, "values": {"r²SCAN_gap_without_the_coupling_eV": 3.61, "r²SCAN_gap_with_the_coupling_eV": 3.61, "valence_top_at": "near k = (0.17, 0.17, −0.33)", "conduction_bottom_at": "zone-boundary point k = (0.5, 0, 0)", "valence_spin_splitting_meV": 0, "valence_spin_splitting_coefficient_α_eV_Å": 0, "conduction_spin_splitting_meV": 0, "conduction_spin_splitting_coefficient_α_eV_Å": 0}, "ground_state": {"method": "r²SCAN+rVV10", "program": "dft", "energy_above_hull_meV_per_atom": 289, "magnetic_order": "none"}, "notes_on_the_results": {"notes": ["Without the coupling, neither edge is a threefold level that lies clear of the other bands, so no split-off energy is given."]}, "run_times": {"this_property": ["r²SCAN single point, 2 runs (65 atoms): 15 s (18 k-points) and 30 s (60 k-points) on 16 vCPUs (AMD EPYC).", "r²SCAN single point with band energies, 3 runs (65 atoms, 18 k-points): from 42 s (bands at 66 k-points) to 57 s (bands at 83 k-points) on 16 vCPUs (AMD EPYC), summing to 2.4 min.", "r²SCAN+SOC single point with band energies (65 atoms, 18 k-points, with a search for the band edges over many further k-points): 52 s on 16 vCPUs (AMD EPYC).", "Together these used 64 vCPU-minutes."]}}